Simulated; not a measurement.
{"formula": "BaAgP", "space_group": "P6_3/mmc", "property": "large polarons", "method": {"name": "r²SCAN+rVV10, by Fröhlich's model and Feynman's solution of it, from the band masses, the Born charges and the vibrations at Γ, with the response to a field in r²SCAN", "program": "dft", "known_error": "In our tests on six simple semiconductors and halides, the electrons' coupling lay within 20% of the value that follows from measurements in five (listed by Devreese, arXiv:cond-mat/0004497) and was half of it in CuCl (whose measured phonon we took from memory), and holes, edges of d or f bands and compounds of Pb, Bi or Po weren't tested."}, "notes": ["Masses are in electron masses, at the polar phonons' energy from each band edge, and α is the Fröhlich coupling. The model leaves out short-range forces, which can trap a carrier whatever its α."], "caution": "Some of these results are doubtful; see the notes after them.", "structure": {"cell": {"a": 4.483, "c": 8.865}, "sites": [["Ba", "2a", 0, 0, 0], ["Ag", "2c", "1/3", "2/3", 0.25], ["P", "2d", "1/3", "2/3", 0.75]], "relaxed_in": "r²SCAN+rVV10", "starting_structure": "a measured one from the Crystallography Open Database"}, "values": {"electron_frohlich_coupling": 0.78, "electron_polaron_binding_meV": 20, "electron_polaron_mass_m_e": 0.54, "hole_frohlich_coupling": 0.521, "hole_polaron_binding_meV": 14, "hole_polaron_mass_m_e": 0.22, "mean_longitudinal_polar_phonon_meV": 26}, "ground_state": {"method": "r²SCAN+rVV10", "program": "dft", "energy_above_hull_meV_per_atom": 0, "magnetic_order": "none"}, "notes_on_the_results": {"notes": ["ε∞ is 10.78 and ε₀ is 21.0, and 1/ε∞ − 1/ε₀, as a mean over directions, is 0.0467. The longitudinal polar modes that screen most lie between 17 and 32 meV.", "Electrons, at M: the conductivity mass is 0.47, and α uses ⟨√m⟩² = 0.49. Summed over the polar modes, α is 0.78, and with a mean phonon of 26 meV the length √(ħ/2mω) is 17.2 Å. The polaron is bound by 20.5 meV, and its mass is 0.54.", "Holes, at Γ: the conductivity mass is 0.20, and α uses ⟨√m⟩² = 0.20, over 2 bands. Summed over the polar modes, α is 0.52, and with a mean phonon of 26 meV the length √(ħ/2mω) is 26.9 Å. The polaron is bound by 13.6 meV, and its mass is 0.22. With the band's anisotropy, the coupling is taken to add to the polaron's mass as α = 0.58 would in a round band. By direction and band, the masses run from about 0.059 to 0.83 or more, so one mass stands for them only roughly.", "With so narrow a calculated gap, ε∞ and a light band's mass can be far off, and the polarons' values with them.", "The remaining notes are on the crystal's structure and ground state.", "In r²SCAN+rVV10, a gap as narrow as this crystal's is often half the real one, or less."]}, "run_times": {"this_property": ["r²SCAN+rVV10 finite-difference Γ-point phonons with their ground state (6 atoms, 196 k-points): 96 s on 16 vCPUs (Intel Xeon).", "r²SCAN DFPT permittivity and Born charges with their ground state (6 atoms, 196 k-points, 2,400-point k-mesh for the field's response in a reduced basis): 5.0 min on 4 vCPUs (AMD EPYC).", "r²SCAN+rVV10 single point with band energies, 2 runs (6 atoms, 196 k-points): 8 s (bands at 49 k-points) and 11 s (bands at 42 k-points) on 4 vCPUs.", "Together these used 47 vCPU-minutes."]}}